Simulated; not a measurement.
{"formula": "Mg2CrN3", "space_group": "Cmc2_1", "property": "refractive index and optical absorption", "method": {"name": "r²SCAN by independent particles, moved to HSE06's gap, without excitons, local fields, phonons or spin–orbit coupling", "program": "dft", "known_error": "We have no test on magnets, and in our tests on 54 other crystals with direct gaps over 1.2 eV, it missed the refractive index measured below the gap by 3% on average."}, "notes": ["HSE06 can open a false gap in a magnetic chalcogenide, pnictide or intermetallic compound of V, Cr, Fe, Co or Ni that is really a metal, or make a real gap far too wide: in one of our tests three times the measured one.", "The onsets share the error of HSE06's gap. In our tests on 44 magnetic insulators of 3d metals, HSE06 missed the measured gap, mostly an edge of absorption, by 0.7 eV on average, and was usually too wide.", "Coordinates of k are in the reciprocal axes of the conventional cell.", "The remaining notes are on the crystal's structure and ground state.", "r²SCAN can choose the wrong magnetic order, or give one to a crystal that really has none."], "caution": "Some of these results are doubtful; see the notes after them.", "structure": {"cell": {"a": 9.978, "b": 5.821, "c": 4.83}, "sites": [["Mg", "8b", 0.1625, 0.17, 0], ["Cr", "4a", 0, 0.3279, 0.4841], ["N", "4a", 0, 0.3716, 0.1079], ["N", "8b", 0.1492, 0.1844, 0.555]], "relaxed_in": "r²SCAN", "starting_structure": "a calculated one from the Materials Project"}, "values": {"refractive_index_at_long_wavelengths": 2.55, "electronic_permittivity": 6.52, "refractive_index_at_589_nm": 2.82, "refractive_index_at_589_nm_by_polarisation": {"along a": 3.16, "along b": 2.72, "along c": 2.56}, "birefringence_at_long_wavelengths": 0.206, "birefringence_at_589_nm": 0.597, "abbe_number": null, "onset_of_direct_absorption_at_1_per_μm_eV": 1.77, "onset_above_band_gap_eV": 0.05, "onset_of_direct_absorption_at_10_per_μm_eV": 2.23, "direct_absorption_at_589_nm_per_μm": 6.7, "efficiency_of_an_ideal_solar_cell_0.5_μm_thick_by_direct_absorption_percent": 26.5}, "ground_state": {"method": "r²SCAN", "program": "dft", "energy_above_hull_meV_per_atom": 26, "magnetic_order": "ferromagnetic"}, "notes_on_the_results": {"notes": ["Every transition is moved up by 1.46 eV, which makes the least direct gap 1.75 eV, as in HSE06. The band gap in HSE06 is 1.72 eV, and without phonons nothing is absorbed between the two.", "The transition across r²SCAN's least direct gap, at a point near k = (0, 0.37, 0), is forbidden or nearly so: its Kane energy 2|p|²/m is under 0.01 eV. The first transition at that point whose mean Kane energy is 1 eV or more lies 2.89 eV higher.", "Some polarisation reaches 1 per μm at 1.76 eV, and at 1.86 eV all of them do, a spread of 0.10 eV. By axis, it is first reached at 1.76 eV along a, 1.86 eV along b and 1.77 eV along c.", "Up to 9 eV, the mean ε₂, smoothed, has 5 peaks, of which the lowest in energy and the most prominent are 2.6 at 2.4 eV, 5.9 at 3.7 eV, 7.1 at 6.2 eV and 7.8 at 7.5 eV.", "Light of 589 nm lies above the direct gap, so the index there is the real part of a complex one, which we haven't tested and which can change fast with the wavelength. The mean index doesn't rise from 656 nm to 486, where it is 2.94 and 2.44, so it has no Abbe number.", "Sunlight (AM1.5G) offers 21.8 mA/cm² above the band gap of 1.72 eV, of which a film 500 nm thick on a mirror, with no reflection at its front, absorbs 20.2. With only the radiative loss of a perfect absorber with that gap, a film's efficiency would be 26.5%. That is as uncertain as the absorption near the edge.", "The shift exceeds the gap that it corrects, so the strength of the absorption near the edge is uncertain. Where that absorption is strong, the index is uncertain too, even at long wavelengths. In a magnet one shift for all transitions is crude, and those within an ion's own shell, which colour many such crystals, are missing.", "The remaining notes are on the crystal's structure and ground state.", "Calculated moments can open a gap as narrow as this crystal's in one that is really a metal, as r²SCAN's do in TaSe₂, though a real gap may also be wider."]}, "run_times": {"this_property": ["HSE06 single point with band energies (12 atoms, 75 k-points, bands at 7 k-points, spin-polarised): 42 s on 16 vCPUs (AMD EPYC).", "r²SCAN single point with independent-particle optics, 2 runs (12 atoms, 256 k-points, spin-polarised): 41 s (1 k-point for the optics, 25 empty bands) and 7.2 min (43 empty bands) on 4 vCPUs (AMD EPYC).", "Together these used 43 vCPU-minutes."]}}